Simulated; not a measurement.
{"formula": "Ti3Te4", "space_group": "C2/m", "property": "dilute substitutional solute", "of": {"solute": "Mn"}, "method": {"name": "r²SCAN+rVV10 supercell, relaxed in a fixed cell and corrected for its strain", "program": "dft", "known_error": "In pure non-magnetic metals, plain r²SCAN missed 22 measured heats of solution by 0.13 eV on average and up to 0.5, 32 changes of volume by 0.6 Å³ and up to 3.8, with transition metals' the worst, and 18 bindings with a vacancy by 0.07 eV and up to 0.2, and all three heats at saturation were 0.3 to 0.7 eV too high; no compound was checked; no magnet was checked in this functional."}, "notes": ["One atom of Mn took the place of one of Ti or Te in a ferrimagnetic supercell of 56 atoms that repeats every 10.4 Å, and the atoms were relaxed in the fixed cell. Each of four unlike sites was calculated.", "An element's sites are numbered in the order in which the structure lists them.", "The values leave out spin–orbit coupling.", "The remaining notes are on the crystal's structure and ground state.", "r²SCAN+rVV10 can give a metal moments that are too large, or that the real one lacks, and can choose the wrong order."], "structure": {"cell": {"a": 14.501, "b": 3.855, "c": 6.981, "beta": 117.95}, "sites": [["Ti", "2a", 0, 0, 0], ["Ti", "4i", 0.2505, 0, 0.298], ["Te", "4i", 0.1091, 0, 0.4516], ["Te", "4i", 0.3635, 0, 0.0312]], "relaxed_in": "r²SCAN+rVV10", "starting_structure": "a calculated one from the Materials Project"}, "values": {"replaces": "Ti", "site": ["Ti", "2a", 0, 0, 0], "heat_of_solution_from_its_element_eV": -0.44, "chemical_potential_of_the_replaced_atom_for_that_heat_from_its_element_eV": -0.99, "heat_of_solution_at_saturation_eV": -0.02, "change_of_volume_Å3_per_solute_atom": 0.3, "solute_moment_μB": -4.2}, "ground_state": {"method": "r²SCAN+rVV10", "program": "dft", "energy_above_hull_meV_per_atom": 0, "magnetic_order": "ferrimagnetic"}, "notes_on_the_results": {"notes": ["Its heat of solution on Ti1 is −0.44 eV, counted from antiferromagnetic δ-Mn (space group Im-3m, lower in r²SCAN+rVV10 than its usual form), so dissolving it gives off heat. That is for the growth of the host that favours the solute most, with a chemical potential, counted from the element at 0 K, of −0.99 eV for Ti, in equilibrium with solid Ti₅Te₈ from the Materials Project. The heat would be −0.06 eV on Ti2, 2.05 eV on Te1 and 2.23 eV on Te2, in the growth that favours each. So those differences needn't be site preferences. The Mn prefers the site of Ti1 to that of Te1 by 2.83 eV where the host is grown poorest in Ti, and the site of Ti1 to that of Te1 by 2.02 eV where it is poorest in Te. At saturation the heat on Ti1 is −0.02 eV, with chemical potentials, counted from the elements at 0 K, of −0.14 eV for Mn and −0.71 eV for Ti, in equilibrium with solid MnTi₂Te₄ (structure by analogy). That heat depends on how stable solid MnTi₂Te₄ really is, for which only a predicted structure was used. With little or no cost even then, it may dissolve far beyond the dilute limit, or form a compound that isn't listed.", "With the Mn on Ti1, relaxing moves the nearest atoms: 6 Te by 0.01 Å outwards on average; 2 Ti by under 0.01 Å. The Mn ends 0.02 Å off the site, and as nearest neighbours has 6 Te at 2.79 to 2.87 Å and 2 Ti at 3.23 Å. By the cell's stress and the host's bulk modulus, each atom of Mn would swell the crystal by 0.3 Å³, or 1% of a mean atom's volume. The Mn has a moment of 4.22 μB, against the host's. It changes the crystal's net moment by −2.39 μB.", "On Ti2 the Mn would change the volume by +2.7 Å³, has a moment of 4.20 μB against the host's, and has 6 Te at 2.77 to 2.92 Å and 1 Ti at 3.26 Å. On Te1 it would change the volume by −7.6 Å³, has a moment of 4.11 μB against the host's, and has 4 Ti at 2.77 to 3.05 Å and 1 Te at 2.98 Å. On Te2 it would change the volume by −7.1 Å³, ends 0.93 Å off the site, has a moment of 4.19 μB along the host's, and has 3 Ti at 2.76 to 3.03 Å and 2 Te at 3.17 Å.", "No site between the atoms was calculated. Each cell was relaxed again after the Mn had been pushed 0.3 Å off its place, so that no symmetry could hold it. That lowered the cell's energy by 0.05 eV for the lone Mn on Ti1, and the results above are for that form. A lower form may still have been missed. Zero-point motion and the entropy of vibrations are left out."]}, "run_times": {"this_property": ["Choice of a supercell: 4 s on 16 vCPUs (AMD EPYC).", "r²SCAN+rVV10 single point (7 atoms, 864 k-points, spin-polarised): 2.9 min on 16 vCPUs (AMD EPYC).", "r²SCAN+rVV10 single point, 21 runs (spin-polarised): from 73 s (56 atoms, 18 k-points) to 14 min (56 atoms, 108 k-points) on 16 vCPUs (AMD EPYC), summing to 1.7 h.", "r²SCAN+rVV10 relaxation in a fixed cell, 13 runs (56 atoms, 18 k-points, spin-polarised): from 90 s (4 steps) to 14 min (9 steps) on 16 vCPUs (AMD EPYC), summing to 86 min.", "Together these used 51 vCPU-hours.", "Its runs, timed or not, include those on the perfect crystal, but not any shared ones behind its elements' energies and its competing phases."]}}